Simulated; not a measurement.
{"formula": "V4PdPt5", "space_group": "P4/mmm", "property": "Bader charges", "method": {"name": "r²SCAN, with Bader's analysis of the density", "program": "our DFT code", "known_error": "In our tests on over 100 crystals, our DFT code's and VASP's mean charges of an element differed by 0.01 e in the median, and by about 0.3 e at most, in perchlorates, where our DFT code's match a calculation with all the electrons."}, "notes": ["Sites are numbered by element in the order of the structure's list, and are given only where an element's atoms differ by 0.05 e or more.", "A Bader charge is not an oxidation state: in a salt it's usually smaller, and in an alloy it also counts how the atoms share the space.", "Our own script averages the atoms' charges, and gives any maximum of the density on a bond between two like atoms of a non-metal or metalloid to those atoms.", "Electrons between the atoms, as in an electride, count as an atom's unless the density has a maximum there.", "The values leave out spin–orbit coupling."], "caution": "The crystal's structure or ground state is in some doubt; see the notes after the results.", "values": {"mean_charges_e": {"V": 1.15, "Pd": 0.03, "Pt": -0.93}, "charges_of_unlike_sites_e": {"V1": 1.18, "V2": 1.12, "Pt1": -1.12, "Pt2": -0.63, "Pt3": -1.12}, "mean_basin_volumes_Å3": {"V": 9.7, "Pd": 14.6, "Pt": 18.1}}, "structure": {"cell": {"a": 2.716, "c": 19.48}, "sites": [["V", "2g", 0, 0, 0.2023], ["V", "2g", 0, 0, 0.4006], ["Pd", "1a", 0, 0, 0], ["Pt", "1d", 0.5, 0.5, 0.5], ["Pt", "2h", 0.5, 0.5, 0.1081], ["Pt", "2h", 0.5, 0.5, 0.3014]], "relaxed_in": "r²SCAN", "starting_structure": "a calculated one from the Alexandria database"}, "ground_state": {"method": "r²SCAN", "program": "our DFT code", "energy_above_hull_meV_per_atom": 37, "magnetic_order": "antiferromagnetic"}, "notes_on_the_results": {"notes": ["The remaining notes are on the crystal's structure and ground state.", "Only some starts reach its moments, and DFT often gives such a metal moments that the real one lacks, so this one's may not be real."]}, "run_times": {"this_property": ["Our DFT code, r²SCAN single point with Bader charges (20 atoms, 324 k-points, spin-polarised): 57 s on 16 vCPUs (AMD EPYC)."]}}